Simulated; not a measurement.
{"material": "Pt(001) on V₂O₅(001) (shcherbinaite structure)", "family": "metal films on oxides and halides", "design": {"metal": "Pt(001)", "substrate": "V2O5(001)"}, "interface": "Pt(001) on V₂O₅(001) (shcherbinaite structure)", "metal_structure": "fcc", "model": "A clean film on a clean face, at 0 K. It is strained to a common cell with at least six of its atoms to a layer, and never to a smaller one or a multiple of that, even where the two lattices match, so it usually meets the face at many different sites. The work of adhesion is the work to part them, or twice the metal's surface energy if that is less. The contact angle follows from it by the Young–Dupré equation.", "method": "r²SCAN+rVV10 with PAW at 450 eV, in the DFT code. The learned potential PET-MAD searched for the face's reconstruction and the film's placing, and DFT relaxed the lowest that it found, with the ceramic's lower half held and the film's outer layers rigid. There is no dipole correction. Each material's crystal and surface energy, and an insulator's band edges, were calculated once beforehand, and aren't among this design's timed runs.", "check_against_measurements": {"summary": "The work of adhesion was compared with published wetting, mostly read at second hand (Harding 1970, Ogino 1973, Li 1992, Gladkikh 2015, and others). Nearly all is of liquid drops, whose works were divided by 0.78, the median ratio of the liquids' measured tensions to the calculated surface energies. On 46 pairs, changes were 0.73 J/m² off, against 0.84 for predicting none, but changes of substrate alone were no better than predicting none, and Fe, Co and Ni on silica came out about 1 J/m² too low. So the least change is supported only for a change of metal. A single contact angle, fitted to all pairs, does better, at 0.60. Pairs that reacted in the laboratory were left out, though some are allowed here, such as Ti on MgO. The angle was not scored, and the height and the barrier are unchecked. Three pairs that were found later, on Y₂O₃ and BaTiO₃, were missed by 0.4 to 0.6 J/m², and leave those figures nearly as they are. Only 16 of the listed crystals were compared, so the rest are unchecked, as are films of Sb, Bi and compounds.", "properties": {"work of adhesion": {"bar": "missed, with an error in a change of 0.73 J/m² where at most 0.45 was allowed, and 73% of signs right where 80% were needed", "least_change_taken_as_resolved": "0.8 J/m²"}}, "failed": {"a work of adhesion's change between two substrates": "an error in a change of 0.68 J/m², against a bar of 0.45 and 0.60 for predicting no change"}}, "warnings": ["A barrier below about 1 eV may be no barrier at all, since r²SCAN's Fermi level stops near its own conduction edge, which lies up to 0.8 eV below HSE06's.", "There is no Hubbard U, and no spin unless the metal is a magnet, so electrons that pass to the oxide's cations are poorly described."], "work_of_adhesion_J_per_m2": 0.7, "work_to_part_J_per_m2": 0.7, "work_to_part_before_sides_relax_J_per_m2": 0.96, "work_to_part_by_PET_MAD_J_per_m2": 0.36, "given_back_as_sides_relax_J_per_m2": {"film": 0.11, "ceramic": 0.15}, "contact_angle_degrees": 136, "metal_surface_energy_J_per_m2": 2.5, "ceramic_surface_energy_mean_of_both_faces_J_per_m2": 0.26, "first_layer_above_highest_ceramic_atom_angstrom": 1.94, "first_layer_to_nearest_ceramic_atom": {"Pt–O": {"least_angstrom": 1.96, "mean_angstrom": 2.93, "film_atoms": 16, "film_atoms_near_the_least": 6, "near_means_within_angstrom": 0.35}, "Pt–V": {"least_angstrom": 3.58, "mean_angstrom": 4.2, "film_atoms": 16, "film_atoms_near_the_least": 6, "near_means_within_angstrom": 0.35}}, "in_the_top_angstrom_of_a_cell_of_the_bare_face": "2 O", "area_angstrom2": 122.6, "film_principal_strains": [0.0405, -0.0443], "angle_as_laid_between_film_shortest_in_plane_bond_and_face_shortest_repeat_degrees": 0.0, "k_mesh": [3, 2, 1], "electron_barrier_with_HSE06_edges_eV": 0.54, "ceramic_HSE06_gap_on_its_mesh_eV": 3.27, "barrier_range_over_the_middle_atoms_eV": 0.27, "barrier_definition": "The bulk's HSE06 conduction edge, lined up on the electrostatic potential at the slab's middle atoms, less the slab's r²SCAN+rVV10 Fermi level. The range is the span of those atoms' line-ups. That span is between single sites of a thin, relaxed slab, and isn't the mean's error. In 173 test designs the innermost atoms alone moved the mean by at most about 0.25 eV.", "bulk_HSE06_and_r2SCAN_edges_seconds_on_16_CPUs": 74, "crystals": ["V₂O₅ is indexed in Pmmn, with a = 3.537 Å, b = 11.553 Å, c = 4.222 Å, as DFT relaxed it. It started from the Crystallography Open Database's entry 2020756, which PET-MAD relaxed first."], "structure_relaxed_by_PET_MAD": {"cell_angstrom": [[10.611, 0.0, 0.0], [0.0, 11.553, 0.0], [0.0, 0.0, 27.381]], "elements": ["O", "O", "O", "O", "O", "O", "V", "V", "V", "V", "V", "V", "O", "O", "O", "O", "O", "O", "O", "O", "O", "O", "O", "O", "O", "O", "O", "O", "O", "O", "V", "V", "V", "V", "V", "V", "O", "O", "O", "O", "O", "O", "O", "O", "O", "O", "O", "O", "V", "V", "V", "V", "V", "V", "O", "O", "O", "O", "O", "O", "O", "O", "O", "O", "O", "O", "O", "O", "O", "O", "O", "O", "V", "V", "V", "V", "V", "V", "O", "O", "O", "O", "O", "O", "Pt", "Pt", "Pt", "Pt", "Pt", "Pt", "Pt", "Pt", "Pt", "Pt", "Pt", "Pt", "Pt", "Pt", "Pt", "Pt", "Pt", "Pt", "Pt", "Pt", "Pt", "Pt", "Pt", "Pt", "Pt", "Pt", "Pt", "Pt", "Pt", "Pt", "Pt", "Pt", "Pt", "Pt", "Pt", "Pt", "Pt", "Pt", "Pt", "Pt", "Pt", "Pt", "Pt", "Pt", "Pt", "Pt", "Pt", "Pt", "Pt", "Pt", "Pt", "Pt", "Pt", "Pt", "Pt", "Pt", "Pt", "Pt", "Pt", "Pt", "Pt", "Pt", "Pt", "Pt"], "positions_angstrom": [[1.769, 7.508, 5.5], [5.306, 7.508, 5.5], [8.843, 7.508, 5.5], [1.769, 4.046, 5.501], [5.306, 4.046, 5.501], [8.843, 4.046, 5.501], [1.769, 7.501, 7.059], [5.306, 7.501, 7.059], [8.843, 7.501, 7.059], [1.769, 4.054, 7.06], [5.306, 4.054, 7.06], [8.843, 4.054, 7.06], [1.769, 5.778, 7.499], [5.306, 5.778, 7.499], [8.843, 5.778, 7.499], [0.0, 3.637, 7.532], [3.537, 3.637, 7.532], [7.074, 3.637, 7.532], [0.0, 7.918, 7.531], [3.538, 7.918, 7.531], [7.075, 7.918, 7.531], [1.769, 2.05, 7.565], [5.306, 2.05, 7.565], [8.843, 2.05, 7.565], [1.769, 9.505, 7.565], [5.306, 9.505, 7.565], [8.843, 9.505, 7.565], [0.0, 0.001, 7.566], [3.537, 0.001, 7.566], [7.074, 0.001, 7.566], [0.0, 9.844, 8.079], [3.537, 9.844, 8.079], [7.074, 9.844, 8.079], [0.0, 1.71, 8.079], [3.537, 1.71, 8.079], [7.074, 1.71, 8.079], [0.0, 9.858, 9.652], [3.537, 9.858, 9.652], [7.074, 9.858, 9.652], [0.0, 1.695, 9.652], [3.537, 1.695, 9.652], [7.074, 1.695, 9.652], [1.768, 7.472, 9.777], [5.306, 7.472, 9.777], [8.843, 7.472, 9.777], [1.768, 4.081, 9.777], [5.306, 4.081, 9.777], [8.843, 4.081, 9.777], [1.771, 7.483, 11.343], [5.305, 7.487, 11.353], [8.839, 7.482, 11.343], [1.768, 4.07, 11.341], [5.306, 4.066, 11.348], [8.844, 4.07, 11.341], [1.777, 5.776, 11.87], [5.311, 5.778, 11.867], [8.845, 5.776, 11.87], [0.002, 3.721, 11.87], [3.533, 3.718, 11.873], [7.081, 3.719, 11.874], [0.002, 7.819, 11.882], [3.536, 7.831, 11.889], [7.08, 7.83, 11.889], [1.771, 2.093, 11.764], [5.308, 2.126, 11.971], [8.844, 2.095, 11.77], [1.773, 9.428, 11.844], [5.309, 9.395, 12.095], [8.845, 9.427, 11.85], [10.612, 11.516, 11.831], [3.574, 11.525, 11.941], [7.044, 11.526, 11.944], [0.003, 9.815, 12.273], [3.506, 9.823, 12.386], [7.11, 9.822, 12.389], [10.614, 1.691, 12.172], [3.51, 1.711, 12.283], [7.105, 1.711, 12.289], [10.624, 9.885, 13.906], [3.299, 9.903, 14.006], [7.323, 9.901, 14.008], [10.623, 1.653, 13.801], [3.336, 1.706, 13.905], [7.285, 1.708, 13.91], [13.298, 10.542, 15.878], [13.278, 7.428, 16.068], [13.279, 4.697, 16.018], [13.296, 13.538, 15.81], [10.626, 10.528, 15.822], [10.626, 7.402, 16.064], [10.626, 4.658, 16.048], [10.621, 13.504, 15.764], [7.955, 10.521, 15.882], [7.974, 7.425, 16.069], [7.973, 4.69, 16.022], [7.949, 13.524, 15.815], [15.931, 10.372, 16.12], [15.931, 7.438, 16.084], [15.931, 4.59, 16.067], [15.927, 13.26, 16.105], [14.576, 11.799, 17.966], [14.586, 8.899, 17.961], [14.603, 5.997, 17.994], [14.589, 3.124, 17.977], [11.945, 11.73, 17.82], [11.942, 8.951, 17.907], [11.95, 5.995, 18.0], [11.953, 2.985, 17.871], [9.3, 11.728, 17.819], [9.308, 8.95, 17.908], [9.3, 5.994, 18.0], [9.296, 2.983, 17.873], [6.67, 11.801, 17.966], [6.663, 8.899, 17.962], [6.647, 5.996, 17.994], [6.658, 3.124, 17.977], [13.279, 10.305, 19.919], [13.279, 7.417, 19.919], [13.279, 4.529, 19.919], [13.279, 13.194, 19.919], [10.626, 10.305, 19.919], [10.626, 7.417, 19.919], [10.626, 4.529, 19.919], [10.626, 13.194, 19.919], [7.974, 10.305, 19.919], [7.974, 7.417, 19.919], [7.974, 4.529, 19.919], [7.974, 13.194, 19.919], [15.932, 10.305, 19.919], [15.932, 7.417, 19.919], [15.932, 4.529, 19.919], [15.932, 13.194, 19.919], [14.606, 11.749, 21.882], [14.606, 8.861, 21.882], [14.606, 5.973, 21.882], [14.606, 3.084, 21.882], [11.953, 11.749, 21.882], [11.953, 8.861, 21.882], [11.953, 5.973, 21.882], [11.953, 3.084, 21.882], [9.3, 11.749, 21.882], [9.3, 8.861, 21.882], [9.3, 5.973, 21.882], [9.3, 3.084, 21.882], [6.647, 11.749, 21.882], [6.647, 8.861, 21.882], [6.647, 5.973, 21.882], [6.647, 3.084, 21.882]]}, "structure_relaxed_by_DFT": {"cell_angstrom": [[10.611, 0.0, 0.0], [0.0, 11.553, 0.0], [0.0, 0.0, 27.381]], "elements": ["O", "O", "O", "O", "O", "O", "V", "V", "V", "V", "V", "V", "O", "O", "O", "O", "O", "O", "O", "O", "O", "O", "O", "O", "O", "O", "O", "O", "O", "O", "V", "V", "V", "V", "V", "V", "O", "O", "O", "O", "O", "O", "O", "O", "O", "O", "O", "O", "V", "V", "V", "V", "V", "V", "O", "O", "O", "O", "O", "O", "O", "O", "O", "O", "O", "O", "O", "O", "O", "O", "O", "O", "V", "V", "V", "V", "V", "V", "O", "O", "O", "O", "O", "O", "Pt", "Pt", "Pt", "Pt", "Pt", "Pt", "Pt", "Pt", "Pt", "Pt", "Pt", "Pt", "Pt", "Pt", "Pt", "Pt", "Pt", "Pt", "Pt", "Pt", "Pt", "Pt", "Pt", "Pt", "Pt", "Pt", "Pt", "Pt", "Pt", "Pt", "Pt", "Pt", "Pt", "Pt", "Pt", "Pt", "Pt", "Pt", "Pt", "Pt", "Pt", "Pt", "Pt", "Pt", "Pt", "Pt", "Pt", "Pt", "Pt", "Pt", "Pt", "Pt", "Pt", "Pt", "Pt", "Pt", "Pt", "Pt", "Pt", "Pt", "Pt", "Pt", "Pt", "Pt"], "positions_angstrom": [[1.769, 7.508, 5.5], [5.306, 7.508, 5.5], [8.843, 7.508, 5.5], [1.769, 4.046, 5.501], [5.306, 4.046, 5.501], [8.843, 4.046, 5.501], [1.769, 7.501, 7.059], [5.306, 7.501, 7.059], [8.843, 7.501, 7.059], [1.769, 4.054, 7.06], [5.306, 4.054, 7.06], [8.843, 4.054, 7.06], [1.769, 5.778, 7.499], [5.306, 5.778, 7.499], [8.843, 5.778, 7.499], [0.0, 3.637, 7.532], [3.537, 3.637, 7.532], [7.074, 3.637, 7.532], [0.0, 7.918, 7.531], [3.538, 7.918, 7.531], [7.075, 7.918, 7.531], [1.769, 2.05, 7.565], [5.306, 2.05, 7.565], [8.843, 2.05, 7.565], [1.769, 9.505, 7.565], [5.306, 9.505, 7.565], [8.843, 9.505, 7.565], [0.0, 0.001, 7.566], [3.537, 0.001, 7.566], [7.074, 0.001, 7.566], [0.0, 9.844, 8.079], [3.537, 9.844, 8.079], [7.074, 9.844, 8.079], [0.0, 1.71, 8.079], [3.537, 1.71, 8.079], [7.074, 1.71, 8.079], [0.0, 9.858, 9.652], [3.537, 9.858, 9.652], [7.074, 9.858, 9.652], [0.0, 1.695, 9.652], [3.537, 1.695, 9.652], [7.074, 1.695, 9.652], [1.768, 7.472, 9.777], [5.306, 7.472, 9.777], [8.843, 7.472, 9.777], [1.768, 4.081, 9.777], [5.306, 4.081, 9.777], [8.843, 4.081, 9.777], [1.772, 7.482, 11.349], [5.308, 7.491, 11.36], [8.845, 7.482, 11.35], [1.77, 4.071, 11.347], [5.308, 4.065, 11.355], [8.844, 4.071, 11.348], [1.771, 5.776, 11.868], [5.308, 5.781, 11.86], [8.846, 5.776, 11.868], [0.002, 3.711, 11.875], [3.532, 3.713, 11.886], [7.083, 3.713, 11.887], [0.002, 7.832, 11.895], [3.53, 7.841, 11.9], [7.085, 7.841, 11.901], [1.774, 2.08, 11.752], [5.308, 2.115, 11.94], [8.842, 2.08, 11.754], [1.768, 9.454, 11.812], [5.308, 9.414, 12.058], [8.847, 9.454, 11.813], [10.612, 11.526, 11.775], [3.568, 11.527, 11.896], [7.049, 11.528, 11.9], [0.003, 9.827, 12.249], [3.502, 9.821, 12.36], [7.115, 9.822, 12.362], [10.614, 1.695, 12.156], [3.512, 1.708, 12.268], [7.104, 1.71, 12.272], [10.616, 9.918, 13.881], [3.289, 9.906, 13.981], [7.33, 9.907, 13.983], [10.616, 1.641, 13.788], [3.347, 1.678, 13.893], [7.272, 1.683, 13.896], [13.292, 10.523, 15.841], [13.27, 7.352, 16.013], [13.28, 4.609, 15.973], [13.286, 13.453, 15.777], [10.623, 10.497, 15.801], [10.622, 7.383, 16.01], [10.622, 4.656, 15.96], [10.622, 13.514, 15.726], [7.953, 10.52, 15.842], [7.976, 7.357, 16.013], [7.966, 4.612, 15.971], [7.958, 13.453, 15.779], [15.927, 10.352, 16.079], [15.928, 7.425, 16.001], [15.929, 4.581, 15.982], [15.927, 13.249, 16.064], [14.574, 11.789, 17.912], [14.578, 8.875, 17.884], [14.605, 5.982, 17.925], [14.591, 3.121, 17.912], [11.942, 11.766, 17.794], [11.94, 8.94, 17.824], [11.948, 5.969, 17.935], [11.948, 3.018, 17.84], [9.302, 11.769, 17.793], [9.305, 8.941, 17.825], [9.297, 5.97, 17.935], [9.296, 3.021, 17.84], [6.671, 11.788, 17.912], [6.665, 8.875, 17.886], [6.64, 5.983, 17.924], [6.653, 3.121, 17.912], [13.275, 10.308, 19.819], [13.275, 7.42, 19.819], [13.275, 4.531, 19.819], [13.275, 13.196, 19.819], [10.622, 10.308, 19.819], [10.622, 7.42, 19.819], [10.622, 4.531, 19.819], [10.622, 13.196, 19.819], [7.97, 10.308, 19.819], [7.97, 7.42, 19.819], [7.97, 4.531, 19.819], [7.97, 13.196, 19.819], [15.928, 10.308, 19.819], [15.928, 7.42, 19.819], [15.928, 4.531, 19.819], [15.928, 13.196, 19.819], [14.602, 11.752, 21.782], [14.602, 8.864, 21.782], [14.602, 5.976, 21.782], [14.602, 3.087, 21.782], [11.949, 11.752, 21.782], [11.949, 8.864, 21.782], [11.949, 5.976, 21.782], [11.949, 3.087, 21.782], [9.296, 11.752, 21.782], [9.296, 8.864, 21.782], [9.296, 5.976, 21.782], [9.296, 3.087, 21.782], [6.643, 11.752, 21.782], [6.643, 8.864, 21.782], [6.643, 5.976, 21.782], [6.643, 3.087, 21.782]]}, "notes_on_the_results": {"warnings": ["The ceramic itself would cleave for less than the work of adhesion, at 0.52 J/m²."]}, "run_times": ["search of a film's placings with PET-MAD (148 atoms): 121 s on 16 vCPUs (Intel Xeon).", "r²SCAN+rVV10 relaxation of a slab, 5 runs (64 to 148 atoms): 37 to 619 s each on 16 vCPUs (AMD EPYC).", "r²SCAN+rVV10 levels of a slab (148 atoms): 106 s on 16 vCPUs (AMD EPYC)."]}